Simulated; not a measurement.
{"formula": "Ba3U2NpO9", "space_group": "P-3m1", "property": "orbital make-up of the electronic states", "method": {"name": "r²SCAN+U (U = 1 eV on uranium and 1 eV on Np), with Löwdin's projections of the states", "program": "dft", "known_error": "We haven't tested it with a U on an f shell, and without a U another choice of orbitals often changes a share by 10 to 60% of itself, and typically moves a centre by 0.1 eV, or by 0.3 for an early metal's d and 0.7 for a metal's p."}, "notes": ["The DFT code projects the states on free atoms' orbitals, made orthogonal by Löwdin's method, and our own script averages over energy, so counts and shares are approximate.", "A shell's centre is the mean energy of the middle 80% of its filled states, over all its element's atoms, and its marks are the means around their 10% and 90% points. Its count includes its share of the bonds, so a formally empty shell has one too.", "What a shell has below the lowest energy that is counted, as in the 2s bands of N, O and F, is left out, so its count can be short.", "Energies are from the valence-band top, and states are counted down to −12 eV, or −17 for Ba 5p. A shell may have gaps between its marks, so its centre is a mean and needn't be a level. Weight in a distant band can pull a mark far out, and the centre too.", "The U lowers the filled states of the shell that it acts on and raises the empty ones, so these figures depend on its size.", "In reality the 5f states of U and Np are much changed by spin–orbit coupling and by correlation, which are left out, so their figures are only a rough guide.", "The shares of the highest filled and the lowest empty state are means over any states that are degenerate with them. Those within 0.3 eV can differ, since a flatter band nearby can outweigh that state.", "The rest of the states lies in shells that aren't named, such as most elements' outer s, or in no orbital, as between the atoms. Most metals' empty p shells aren't projected on, so their neighbours' counts and shares take in part of that weight.", "The empty d shell of Ba is projected on for the shares, and not for the counts.", "The d shells of Ba, U and Np are wide enough to take in part of the neighbours' states, so their weight in the filled states can be too high.", "These states are calculated without spin–orbit coupling, which would split Ba 5p.", "The remaining notes are on the crystal's structure and ground state.", "The ground state's moments on uranium and neptunium are the spins alone, without the orbital moments that spin–orbit coupling brings. The real moments on uranium and neptunium, and their order, may be quite different, or they may vanish.", "The ground state's two gaps alone don't show whether spin–orbit coupling has inverted the bands.", "In our tests on UO₂, CeO₂ and CeF₃, the gap in r²SCAN+U was about 1 to 3 eV too narrow (against the measured gaps in Chen and Kaltsoyannis, J. Phys. Chem. C 126, 11426, 2022; Lukens et al., Chemical Science, 2023; and Itoh et al., Journal of Luminescence, 2009).", "With spin–orbit coupling a gap in r²SCAN+U is usually too narrow, unless the bands are inverted, so it needn't be nearer the real one than the gap without.", "r²SCAN+U can choose the wrong magnetic order, or give one to a crystal that really has none."], "caution": "The crystal's structure or ground state is in some doubt; see the notes after the results.", "structure": {"cell": {"a": 6.291, "c": 7.761}, "sites": [["Ba", "1a", 0, 0, 0], ["Ba", "2d", "1/3", "2/3", 0.3359], ["U", "2d", "1/3", "2/3", 0.8325], ["Np", "1b", 0, 0, 0.5], ["O", "3e", 0.5, 0, 0], ["O", "6i", 0.167, 0.833, 0.6646]], "relaxed_in": "r²SCAN+U (U = 1 eV on uranium and 1 eV on Np)", "starting_structure": "a calculated one from the Alexandria database"}, "values": {"filled_shells": {"Ba 5p": {"electrons_per_atom": 5.9, "centre_eV": -14.95, "lower_mark_eV": -15.1, "upper_mark_eV": -14.9}, "U 6d": {"electrons_per_atom": 1.5, "centre_eV": -5.74, "lower_mark_eV": -6.5, "upper_mark_eV": -4.7}, "U 5f": {"electrons_per_atom": 2.8, "centre_eV": -1.79, "lower_mark_eV": -5.1, "upper_mark_eV": -0.3}, "Np 6d": {"electrons_per_atom": 1.5, "centre_eV": -5.74, "lower_mark_eV": -6.4, "upper_mark_eV": -4.8}, "Np 5f": {"electrons_per_atom": 3.8, "centre_eV": -2.43, "lower_mark_eV": -5.1, "upper_mark_eV": -1.6}, "O 2p": {"electrons_per_atom": 4.8, "centre_eV": -4.9, "lower_mark_eV": -6.1, "upper_mark_eV": -3.7}}, "shares_within_0.3_eV_of_the_valence_band_top_percent": {"U 5f": 85, "O 2p": 9, "Ba 5d": 2, "U 6d": 1, "Np 5f": 1, "Np 6d": 1, "the rest": 1}, "shares_within_0.3_eV_of_the_conduction_band_bottom_percent": {"Np 5f": 46, "U 5f": 36, "Ba 5d": 13, "O 2p": 3, "the rest": 2}, "shares_of_the_highest_filled_state_percent": {"U 5f": 81, "O 2p": 15, "Np 5f": 2, "the rest": 1}, "shares_of_the_lowest_empty_state_percent": {"U 5f": 40, "Np 5f": 39, "Ba 5d": 20, "the rest": 1}, "other_spins_edge_below_the_valence_band_top_eV": 3.11, "other_spins_edge_above_the_conduction_band_bottom_eV": 0.54, "top_and_bottom_have_opposite_spins": false}, "ground_state": {"method": "r²SCAN+U", "program": "dft", "energy_above_hull_meV_per_atom": 49, "magnetic_order": "ferromagnetic"}, "notes_on_the_results": {"notes": ["The highest energy at which Ba 5p holds most of the states is −14.81 eV, and the next band begins 8.10 eV above that.", "The remaining notes are on the crystal's structure and ground state.", "The gap depends on the magnetic order: on the k-points of the final runs in r²SCAN+U, an order with opposed spins at +1.2 meV per U or Np atom has a gap about 0.3 eV wider than the given order's.", "The electrons with a U may settle in several states, and this is the lowest that a search found in this cell."]}, "run_times": {"this_property": ["r²SCAN+U single point with density of states, 2 runs (15 atoms, 144 k-points, 700-point k-mesh for the density of states, spin-polarised): 64 to 72 s each on 16 vCPUs (Intel Xeon).", "Of these, the runs added for the analysis of the shells (methods run: r²SCAN+U) used 17 vCPU-minutes.", "Of these, the runs added for the analysis of the band edges (methods run: r²SCAN+U) used 19 vCPU-minutes.", "A calculation may also rest on runs that weren't added for it."]}}